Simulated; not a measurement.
{"formula": "BaIn2", "space_group": "Imma", "property": "surface energy and work function", "of": {"face": "(1 0 1)", "termination": "Ba, with 2 In at 1.31 Å beneath it as cut"}, "method": {"name": "r²SCAN on a slab", "program": "dft", "known_error": "In our r²SCAN tests, work functions were 0.2 eV too low on average and up to 0.7 (37 faces of 16 crystals), and five elements' mean surface energies within 21% of measurement; compounds' are untested."}, "notes": ["The surface stress is rough: in our test on one face of a metal, it went from 0.8 to 1.9 N/m with the mesh and the thickness.", "The cut breaks 27.6 Ba–In (3.56 to 3.93 Å), 6.9 Ba–Ba (4.37 to 4.38 Å) and 4.6 In–In (3.05 Å) bonds per nm², for the two new faces together.", "The slab is bare and stoichiometric. A learned potential (PET-OMat) chose its cut and starting positions, from which r²SCAN relaxed it. A reconstruction may have been missed, and no other thickness was tried."], "caution": "The crystal's structure or ground state is in some doubt; see the notes after the results.", "values": {"surface_energy_J_per_m2": 0.74, "work_function_eV": 2.24, "tensile_surface_stress_averaged_over_directions_N_per_m": 0.8, "outer_atoms_move_out_from_slab_middle_A": {"Ba": -0.13}}, "structure": {"cell": {"a": 5.28, "b": 8.61, "c": 8.606}, "sites": [["Ba", "4e", 0, 0.25, 0.0479], ["In", "8h", 0, 0.0686, 0.6609]], "relaxed_in": "r²SCAN", "starting_structure": "a calculated one from the Materials Project", "slab": {"atoms": 18, "thickness_A": 13.5, "surface_cell": {"a": 6.63, "b": 6.63, "gamma": 99.1}}}, "ground_state": {"method": "r²SCAN", "program": "dft", "energy_above_hull_meV_per_atom": 0, "magnetic_order": "none"}, "notes_on_the_results": {"notes": ["The remaining notes are on the crystal's structure and ground state.", "Learned potentials relaxed some other structures of this formula and put them higher, and DFT didn't calculate them, so one may still be lower."]}, "run_times": {"this_property": ["The learned potential PET-OMat, first guess at the structure, which DFT may not use (6 atoms): 9 s on 4 vCPUs (AMD EPYC).", "The learned potential PET-OMat, screening and relaxations of candidate slabs, 3 runs (at most 112 atoms): from 29 s (1 face) to 1.9 min (12 faces) on 16 vCPUs, summing to 3.0 min.", "r²SCAN relaxation in a fixed cell, 3 runs (cell with vacuum, 4 steps): from 18 s (18 atoms, 36 k-points) to 49 s (24 atoms, 36 k-points) on 16 vCPUs (AMD EPYC), summing to 88 s.", "r²SCAN single point, 6 runs: from 12 s (6 atoms, 11×11×11 k-mesh) to 61 s (24 atoms, 81 k-points, cell with vacuum) on 16 vCPUs (AMD EPYC), summing to 2.6 min.", "Together these used 1.9 vCPU-hours.", "These runs were for 3 cuts of its faces together."]}}